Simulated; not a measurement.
{"property": "XPS core-level shifts at a defect", "host": "diamond", "formula": "C", "space_group": "Fd-3m", "defect": "Se on a site of C", "symbol": "Se_C(+2)", "charge": 2, "series": ["Core-level shifts of the host's atoms around a guest on a site of C in diamond"], "method": "Every value is calculated by DFT, and not measured, in the plane-wave PAW program VASP 6.6.1. The cell has 216 sites, on a lattice from r²SCAN in our DFT code, with one mean-value k-point, a cutoff of 410 eV and the PAW files C and Se_GW. The start is the lowest state of this charge in an earlier search of many sites, shapes and spins, in r²SCAN and HSE06. Its relaxation is in the meta-GGA r²SCAN, as a closed shell. That state's bonds, charges and core levels are used to choose at most three atoms, within 5.5 Å of the defect. On that structure, r²SCAN, the screened hybrid HSE06 and the GGA PBEsol give each one's binding energy as the difference of two total energies (ΔSCF), without and with a whole core hole. Its electron leaves the cell, the valence electrons relax, and the atoms and the other core electrons are held. The hole has no spin, and there is no spin–orbit coupling. Such an energy holds a constant of the PAW file, so only its shift is given, from a reference in the same supercell. Our own code aligns each cell with the perfect one by its far atoms' core levels, and takes out the potential of a charged defect's images, as Kumagai and Oba's point charges (Phys. Rev. B 89, 195205) in the crystal's calculated static permittivity. The warm-ups start from neutral atoms' density, which in a charged cell draws a harmless warning from VASP's mixer (BRMIX).", "definitions": "A positive shift is to a higher binding energy. It's that between two peaks of one sample, with one Fermi level, in the limit of few defects. A defect that moves the Fermi level also moves all the peaks together, which isn't counted. A charged defect's own potential is counted, with no screening by free carriers or by a nearby defect of the other sign. The initial-state part is from the Kohn–Sham core level in the ground state, and the screening part is the rest, which is negative where the electrons screen the hole better than at the reference. The final state is the one that an SCF with a closed shell reached, and there are no satellites, widths or intensities. Few atoms lie beside a dilute defect, so a shift doesn't show that its peak could be seen. A small v is a vacancy.", "lab_check": "This method missed its lab check, whose mark was a mean miss of 25%. On 36 shifts of a host's atom with one or two known bonds changed, r²SCAN's mean miss was 0.63 eV, or 56% of the measured shifts' mean size (59% in HSE06 and 52% in PBEsol). Of the 34 that were measured at 0.3 eV or more, it gave 33 the right sign and 1 almost no shift, but it gave the smaller shift of Si–H in silicon the wrong sign. All are lines of O, C, Si, Ge or As, so no metal's line was checked, and none was measured at a lone defect in a bulk crystal. They are of the same bond at a surface, at an interface or in a film, where its strain, screening and charge differ. Our shift was too large in 13 of the 14 where our defect was charged (mostly O–H), and too small in 15 of the 22 where it was neutral. On 6 shifts between two forms of a guest, mostly in heavily doped or implanted samples, r²SCAN's mean miss was 2.55 eV (89%), with every sign right. Most of that miss is from two shifts in SiO₂ between forms of opposite charge, which it made about 2.5 times too large.", "known_error": "In our tests in r²SCAN, a cell about twice as large moved 35 shifts at 16 charged defects by a mean 0.02 eV (1.5% of their mean size) and at most 0.08, and 12 shifts at 6 neutral ones by a mean 0.04 eV (6%) and at most 0.15, at a deep defect in silicon. A cutoff of 600 eV with harder PAW files for the light elements moved 20 shifts by a mean 0.01 eV (0.7%). Like atoms' core levels in the perfect cells differ by up to 0.04 eV, and mostly by under 0.01, so a shift of under 0.1 eV means little. Searching 47 defects again, with three times the random moves, found a state that was over 0.1 eV lower at 5 of their 154 stable charges (3%), all in oxides.", "notes": ["Se's own line isn't given, as this defect is the reference for Se's other forms in this crystal.", "With one k-point, atoms that should be alike beside a deep defect in silicon can differ in their places and shifts, and the most shifted of them is the one given. This host has shown the same error."], "lines": [{"line": "C 1s", "atom": "C5", "which": "the C whose bonds the defect changes most, or one of several such, which is on or near a site of its own, 1.8 Å from the nearest part of the defect", "neighbours_in_r²SCAN": "3 C at 1.52 Å and 1 Se at 1.78 Å", "against": "the line of C in the perfect crystal", "shift_eV": {"r²SCAN": 2.6, "HSE06": 2.67, "PBEsol": 2.59}, "agreement_between_methods": "The three methods agree on the sign. They span 0.08 eV, or 3% of their mean size.", "parts_in_r²SCAN_eV": {"initial_state": 2.79, "screening": -0.19}, "alignment_and_images_included_in_r²SCAN_eV": 1.36, "reference_sites_in_r²SCAN": [{"neighbours": "4 C at 1.54 Å"}]}], "structure_in_r²SCAN": {"shape": "One Se lies on a 4-fold site of C, with 4 C at 1.78 Å.", "largest_force_eV_per_Å": 0.01, "triplet_above_the_closed_shell_at_this_structure_and_k_point_eV": 3.96, "nearest_and_most_shifted_atoms": {"columns": "atom, x, y and z (Å from the defect's middle), and initial-state shift (eV; C 1s) from its own site in the perfect crystal, or for one of the defect's own atoms from its reference", "rows": ["Se1 0.000 0.000 0.000 –", "C2 -1.027 1.027 -1.025 +2.79", "C3 1.025 1.027 1.027 +2.79", "C4 -1.027 -1.025 1.027 +2.79", "C5 1.027 -1.027 -1.027 +2.79", "C6 0.003 -1.825 -1.825 +1.97", "C7 1.825 -1.825 -0.002 +1.97", "C8 1.825 -0.002 -1.825 +1.97", "C9 -1.826 0.004 -1.824 +1.97", "C10 -0.004 1.826 -1.824 +1.97", "C11 -1.826 -1.824 0.004 +1.97", "C12 1.824 1.826 0.004 +1.97", "C13 1.824 0.004 1.826 +1.97", "C14 -0.004 -1.824 1.826 +1.97", "C15 0.002 1.826 1.826 +1.97", "C16 -1.826 1.826 -0.001 +1.97"]}, "primitive_cell_Å": ["0.0000 1.7799 -1.7799", "-1.7799 -1.7799 0.0000", "0.0000 1.7799 1.7799"], "supercell_matrix": [[-3, 0, 3], [-3, 0, -3], [-3, -6, -3]], "nearest_image_Å": 10.7}, "run_times": ["r²SCAN relaxation in VASP, with core levels and a triplet's single point (216 atoms): 313 s on 16 vCPUs (AMD EPYC).", "r²SCAN relaxation of the perfect cell in VASP, with core levels and Bader charges (216 atoms): 156 s on 16 vCPUs (AMD EPYC).", "r²SCAN single point in VASP, and its Bader charges in critic2 (216 atoms): 141 s on 16 vCPUs (AMD EPYC).", "r²SCAN single points without a core hole and with each, in VASP, from a semilocal warm-up, 2 runs (216 atoms): 201 to 224 s each on 16 vCPUs (AMD EPYC).", "HSE06 single point without a core hole, in VASP, from a semilocal warm-up, 2 runs (216 atoms): 367 to 385 s each on 16 vCPUs (AMD EPYC).", "HSE06 single point with a core hole, in VASP, from a semilocal warm-up, 2 runs (216 atoms): 272 to 319 s each on 16 vCPUs (AMD EPYC, Intel Xeon).", "PBEsol single points without a core hole and with each, in VASP, from a semilocal warm-up, 2 runs (216 atoms): 156 to 168 s each on 16 vCPUs (AMD EPYC).", "PBEsol single point without a core hole, in VASP, from a semilocal warm-up (216 atoms): 80 s on 16 vCPUs (AMD EPYC)."]}